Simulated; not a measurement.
{"title": "HF splitting its H–F bond over TiF and O, with a second HF as the proton's relay, on fluorinated anatase TiO₂(001), with 4.7 terminal F per nm²", "sort": "a cation's further halogenation", "process": "chemical etching, by neutral molecules or atoms in a vacuum, with no ions, light or solvent", "equation": "*TiF + *O + HF(g) + HF(g) → *TiF–F + *O–H + HF(g)", "notation": "A star marks an atom that is bound to the rest of the solid, a dot a dangling bond, and (g) one molecule or atom in the gas. A cation is written with every halogen that touches it, shared ones included, and without its other anions, so that isn't its valence.", "surface": "fluorinated anatase TiO₂(001), with 4.7 terminal F per nm².", "molecules": ["HF, hydrogen fluoride"], "series": [{"series": "A molecule parts over two of the surface's atoms (the etchant: HF; the surface: fluorinated anatase TiO₂(001), with 4.7 terminal F per nm²; the site: 1; the cation's halogens: F; the atoms to which its halves are drawn: Ti and O)", "what_changes": "the proton's relay", "here": "HF"}, {"series": "A molecule parts over two of the surface's atoms (the etchant: HF; the proton's relay: HF; the cation's halogens: F; the atoms to which its halves are drawn: a cation and O)", "what_changes": "the surface and its site", "here": "fluorinated anatase TiO₂(001), with 4.7 terminal F per nm²; site 1, Ti and O"}], "method": {"slab": "The slab was cut from the bulk crystal, with 4 trilayers, of which the lowest 2 are held. In every third row of its Ti–O–Ti bridges each O was exchanged for two F, at places that were sought with the learned potential PET-MAD and ranked in r²SCAN+rVV10. Its back has the same ending, which is held too. For this record DFT relaxed all but the 57 held atoms of the slab's 114 (Ti₃₆O₆₆F₁₂), in a periodic cell of 11.33 by 11.33 Å at 90° (1.28 nm²) that is 25 Å high.", "dft": "Plane-wave PAW DFT, with a cutoff of 570 eV (around which the plane waves fade out), a 2×2 mesh of k-points shifted from Γ by 0.5 and 0.5 of a step, Gaussian smearing of 0.01 eV and a dipole correction. Each gas is one molecule in a box, at the same cutoff. Structures were converged on r²SCAN+rVV10's own forces, to 0.03 eV/Å unless a doubt says otherwise, by our optimiser, in which a learned potential only chooses the next point. Each energy is then a single point with a search for lower electronic states, magnetic ones included. The values in HSE06-D3(BJ), rev-vdW-DF2, RPBE and ωB97M-V are such single points on r²SCAN+rVV10's structures, and not those methods' own minima or saddles. RPBE has no dispersion term, so can put a state that dispersion binds, as it does a large adsorbed molecule, far too high.", "search": "Paths were searched with the potential PET-MAD (PET-MAD-S 1.6, learned from r²SCAN without spin), with D3(BJ) added. From 4 choices of reacting atoms it relaxed 231 poses with the bonds half made, tried to climb from 29 of them to saddles, and drove the bonds from 16 other starts, and found 22 paths, repeats included. 5 of the lowest paths were then tried in DFT. The record gives one that runs downhill from the gas if there is one, and otherwise the lowest, preferring those without side reactions. Each saddle has a negative curvature in DFT, and was followed down on both sides. A lower path, or another reaction altogether, may exist. Any barrier between the gas and the path's start wasn't searched for in DFT. Beside those counts, a second search from 40 new starts, with another learned potential, offered DFT two further paths. The lowest product was also sought by a second search, from new starts.", "zero_point_terms": "They are harmonic, from the vibrations of 11 atoms at and around the reacting bonds, with all the others held.", "warnings": "The optimiser's points go through the program's interface for dynamics, which can warn of a trajectory's energy whenever the search jumps to an unrelated structure. A real change of electronic state at a given structure shows against its single point, and is then listed as a doubt."}, "known_errors": ["This sort of step hasn't been checked against measurements. Where 17 saddles from the same search were set against experiments, mostly for small molecules on silicon and metals, r²SCAN+rVV10's energy from the gas was off by 0.38 eV on average (70% of their mean size), and too low in 16.", "In a random 44 steps with a whole barrier, a harder search from another seed moved that by a mean 0.04 eV (3%), and lowered no highest saddle by over 0.05 eV, but in two it found only a barrier 0.3 or 0.5 eV (5 or 48%) higher. Of eight with a partial or stray path, it lowered one by 1.05 eV (75% of those barriers' mean). Of 11 with no barrier, it gave a saddle in one. ", "Energies are electronic ones, extrapolated to no smearing, with no zero-point, thermal or entropy terms and no spin–orbit coupling. They hold for this slab and coverage, and the slab's size wasn't varied for this case."], "doubts": ["Some of these results are doubtful; see the notes after them."], "reacting_bonds": {"mechanism_searched": "The molecule's F goes to Ti. Its H goes to O. The proton goes by way of a second HF, which takes it and gives up one of its own.", "site_and_mechanism": "over two bonded atoms", "bonds_to_form": ["Ti97–F115", "F117–H116", "O108–H118"], "bonds_to_break": ["F115–H116", "F117–H118"], "bonds_free_to_break_or_stay": ["Ti97–O108"]}, "outcome": "Two saddles were found on the path. The step's largest rise is from intermediate 1 to the products apart.", "values": [{"quantity": "barrier, for a later part of the step", "definition": "The energy of saddle 1 less that of the adsorbed complex. It's the path's largest rise from a minimum to a later saddle. The path itself starts 0.46 eV above the latter, and no barrier between those two was calculated. Each method takes its own largest such value, among the sound states that it calculated, so in RPBE and ωB97M-V it's from intermediate 1 to saddle 2.", "eV": {"r²SCAN+rVV10": 0.49, "HSE06-D3(BJ)": 0.48, "rev-vdW-DF2": 0.48, "RPBE": 0.48, "ωB97M-V": 0.43}, "agreement": "The slab's 4 methods with dispersion span 0.06 eV, or 12% of r²SCAN+rVV10's value.", "zero_point_term_to_add_eV": {"r²SCAN+rVV10": 0.04}}, {"quantity": "saddle's energy from the gas, for a later part of the step", "definition": "The energy of saddle 1 less that of the reactants apart. It's negative where the saddle lies below the gas's level.", "eV": {"r²SCAN+rVV10": -0.93, "HSE06-D3(BJ)": -0.62, "rev-vdW-DF2": -0.67, "RPBE": 0.13, "ωB97M-V": -0.81}, "agreement": "The slab's 4 methods with dispersion agree on the sign, and span 0.31 eV, or 33% of r²SCAN+rVV10's value. RPBE, without dispersion, has the opposite sign to r²SCAN+rVV10.", "zero_point_term_to_add_eV": {"r²SCAN+rVV10": 0.15}}, {"quantity": "reverse barrier, for a part of the step", "definition": "The energy of saddle 1 less that of intermediate 1. It's the largest such rise on the way back from the path's end.", "eV": {"r²SCAN+rVV10": 0.85, "HSE06-D3(BJ)": 0.8, "rev-vdW-DF2": 0.7, "RPBE": 0.49, "ωB97M-V": 0.88}, "agreement": "The slab's 4 methods with dispersion span 0.18 eV, or 21% of r²SCAN+rVV10's value.", "zero_point_term_to_add_eV": {"r²SCAN+rVV10": -0.03}}, {"quantity": "largest rise", "definition": "Each method's own largest rise from one state to a later one, between the reactants and the products, among the states that it calculated. In r²SCAN+rVV10 it's from intermediate 1 to the products apart.", "eV": {"r²SCAN+rVV10": 0.73, "HSE06-D3(BJ)": 0.64, "rev-vdW-DF2": 0.55, "RPBE": 0.48, "ωB97M-V": 0.68}, "agreement": "The slab's 4 methods with dispersion span 0.18 eV, or 25% of r²SCAN+rVV10's value.", "zero_point_term_to_add_eV": {"r²SCAN+rVV10": -0.1}}, {"quantity": "adsorption energy", "definition": "The energy of the adsorbed complex less that of the reactants apart. It's negative where the gas binds, before it reacts. Only places near the reacting sites were searched.", "eV": {"HSE06-D3(BJ)": -1.11, "rev-vdW-DF2": -1.15, "RPBE": -0.31, "ωB97M-V": -1.2}, "zero_point_term_to_add_eV": {"r²SCAN+rVV10": 0.1}}, {"quantity": "reaction energy", "definition": "The energy of the products apart less that of the reactants apart. It's negative where the step releases energy. The surface after was relaxed from this path's end, and may not be in its lowest form.", "eV": {"r²SCAN+rVV10": -1.06, "HSE06-D3(BJ)": -0.79, "rev-vdW-DF2": -0.82, "RPBE": -0.31, "ωB97M-V": -1.0}, "agreement": "The slab's 4 methods with dispersion agree on the sign, and span 0.27 eV, or 25% of r²SCAN+rVV10's value. RPBE, without dispersion, has the same sign as r²SCAN+rVV10.", "zero_point_term_to_add_eV": {"r²SCAN+rVV10": 0.08}}, {"quantity": "reaction energy before anything leaves", "definition": "The energy of the path's end less that of the reactants apart.", "eV": {"r²SCAN+rVV10": -1.47, "HSE06-D3(BJ)": -1.06, "rev-vdW-DF2": -1.06, "RPBE": 0.01, "ωB97M-V": -1.34}, "agreement": "The slab's 4 methods with dispersion agree on the sign, and span 0.41 eV, or 28% of r²SCAN+rVV10's value.", "zero_point_term_to_add_eV": {"r²SCAN+rVV10": 0.18}}, {"quantity": "desorption energy of what leaves", "definition": "The energy of the products apart less that of the path's end. It includes the surface's relaxation afterwards, and no barrier to it was searched for.", "eV": {"r²SCAN+rVV10": 0.41, "HSE06-D3(BJ)": 0.27, "rev-vdW-DF2": 0.24, "RPBE": -0.32, "ωB97M-V": 0.34}, "agreement": "The slab's 4 methods with dispersion agree on the sign, and span 0.17 eV, or 41% of r²SCAN+rVV10's value. RPBE, without dispersion, has the opposite sign to r²SCAN+rVV10.", "zero_point_term_to_add_eV": {"r²SCAN+rVV10": -0.11}}], "notes": ["Where two minima follow each other on the path, the saddle between them wasn't located. They can differ in conformation or in bonding.", "A separate search over sites and conformers found no product of this equation alone that lies more than 0.05 eV below this path's."], "states": {"about": "All of these are r²SCAN+rVV10's, unless a key names another method. An atom's number is its place in the cell, and a bonded neighbour is any atom within about 1.3 times the sum of the covalent radii, which at a saddle can be a mere contact. Energies count from the surface before the step, with any arriving gas far away. An imaginary wavenumber is from DFT's curvature along a direction that the optimiser's model gave, so its size is a lower limit. Stiff vibrations are the harmonic ones above 1300 cm⁻¹, of the atoms around the reacting bonds alone. A slab's gap and edges are those of the whole thin slab at its k-points, surface states and underside included, so they aren't the material's own. Those points omit Γ, so they can overstate even the slab's gap, and serve only to compare states. Where a molecule has no bound empty level, its LUMO is a state of its box. The dipole is the whole cell's, and is positive where its positive end is on top.", "in_order": [{"state": "the surface before the step", "is": "a minimum", "lengths_Å": {"Ti97–O108": 1.79}, "bonded_neighbours_Å": {"Ti97": "F109 1.74, O108 1.79, O88 1.95, O89 1.95, O80 2.02", "O108": "Ti97 1.79, Ti95 1.82"}, "bader_charges_e": {"Ti97": 2.35, "O108": -1.08}, "gap_eV": {"r²SCAN+rVV10": 3.14, "HSE06-D3(BJ)": 4.29}, "band_edges_from_the_vacuum_eV": {"r²SCAN+rVV10": {"highest_filled": -8.92, "lowest_empty": -5.79}, "HSE06-D3(BJ)": {"highest_filled": -9.75, "lowest_empty": -5.46}}, "dipole_e_Å": -0.01, "angles_deg": {"Ti97–O108–Ti95": 137}}, {"state": "the first arriving gas", "is": "a molecule of HF", "lengths_Å": {"F115–H116": 0.92}, "stiff_vibrations_per_cm": [4095], "bonded_neighbours_Å": {"F115": "H116 0.92", "H116": "F115 0.92"}, "bader_charges_e": {"F115": -0.72, "H116": 0.72}, "homo_lumo_gap_eV": {"r²SCAN+rVV10": 9.73, "HSE06-D3(BJ)": 10.74}}, {"state": "the second arriving gas", "is": "a molecule of HF", "lengths_Å": {"F117–H118": 0.92}, "stiff_vibrations_per_cm": [4095], "bonded_neighbours_Å": {"F117": "H118 0.92", "H118": "F117 0.92"}, "bader_charges_e": {"F117": -0.72, "H118": 0.72}, "homo_lumo_gap_eV": {"r²SCAN+rVV10": 9.73, "HSE06-D3(BJ)": 10.74}}, {"state": "the adsorbed complex", "is": "a minimum off the path, the lowest that was found with the gas whole, which may lie at another site", "lengths_Å": {"F117–H116": 1.25, "F115–H116": 1.05, "F117–H118": 1.01, "F115–Ti97": 2.02, "H118–F114": 1.31}, "stiff_vibrations_per_cm": [1351, 1894, 2629], "bonded_neighbours_Å": {"Ti97": "O108 1.83, O89 1.94, O88 1.95, O80 1.95, F109 1.99, F115 2.02", "F114": "Ti102 1.88", "F115": "H116 1.05, Ti97 2.02", "H116": "F115 1.05, F117 1.25", "F117": "H118 1.01, H116 1.25", "H118": "F117 1.01"}, "bader_charges_e": {"Ti97": 2.41, "F114": -0.7, "F115": -0.74, "H116": 0.75, "F117": -0.74, "H118": 0.76, "sum over the atoms from the gas": 0.03}, "gap_eV": {"r²SCAN+rVV10": 2.98, "HSE06-D3(BJ)": 4.12}, "dipole_e_Å": 0.19, "other_bonds_since_the_reactants": "Ti102–F109 formed"}, {"state": "the path's start", "is": "a minimum", "energy_eV": -0.96, "lengths_Å": {"Ti97–F115": 3.6, "F117–H116": 3.25, "O108–H118": 2.36, "F115–H116": 0.96, "F117–H118": 0.96, "Ti97–O108": 1.8}, "other_bonds_since_the_reactants": "Ti95–F117 and Ti102–F109 formed"}, {"state": "saddle 1", "is": "a saddle", "energy_eV": -0.93, "lengths_Å": {"Ti97–F115": 2.87, "F117–H116": 3.4, "O108–H118": 2.19, "F115–H116": 0.96, "F117–H118": 0.95, "Ti97–O108": 1.8}, "angles_deg": {"H116–F115–Ti97": 102, "O108–Ti97–F115": 66, "F115–H116–F117": 42, "H118–F117–H116": 15, "F117–H118–O108": 98, "Ti97–O108–H118": 118}, "imaginary_wavenumber_per_cm": 57, "stiff_vibrations_per_cm": [3295, 3574], "bonded_neighbours_Å": {"Ti97": "O108 1.80, O80 1.86, O89 1.94, O88 1.96, F109 1.87", "O108": "Ti97 1.80, Ti95 1.86", "F115": "H116 0.96", "H116": "F115 0.96", "F117": "H118 0.95, Ti95 2.29", "H118": "F117 0.95"}, "bader_charges_e": {"Ti97": 2.36, "O108": -1.11, "F115": -0.78, "H116": 0.76, "F117": -0.75, "H118": 0.76}, "gap_eV": {"r²SCAN+rVV10": 2.97, "HSE06-D3(BJ)": 4.11}, "dipole_e_Å": 0.18, "other_bonds_since_the_reactants": "Ti95–F117 and Ti102–F109 formed"}, {"state": "intermediate 1", "is": "a minimum", "energy_eV": -1.78, "lengths_Å": {"Ti97–F115": 2.26, "F117–H116": 4.59, "O108–H118": 0.97, "F115–H116": 0.98, "F117–H118": 2.06, "Ti97–O108": 1.89}, "stiff_vibrations_per_cm": [2986, 3733], "bonded_neighbours_Å": {"Ti97": "O80 1.84, O108 1.89, O89 1.94, O88 1.94, F109 1.87, F115 2.26", "O108": "H118 0.97, Ti97 1.89, Ti95 2.15", "F115": "H116 0.98, Ti97 2.26", "H116": "F115 0.98", "F117": "Ti95 1.79", "H118": "O108 0.97"}, "bader_charges_e": {"Ti97": 2.39, "O108": -1.21, "F115": -0.76, "H116": 0.76, "F117": -0.64, "H118": 0.63}, "gap_eV": {"r²SCAN+rVV10": 3.01, "HSE06-D3(BJ)": 4.15}, "dipole_e_Å": 0.13, "other_bonds_since_the_reactants": "Ti95–F117 and Ti102–F109 formed"}, {"state": "intermediate 2", "is": "a minimum", "energy_eV": -1.5, "lengths_Å": {"Ti97–F115": 2.2, "F117–H116": 1.56, "O108–H118": 0.97, "F115–H116": 0.98, "F117–H118": 2.84, "Ti97–O108": 1.91}, "other_bonds_since_the_reactants": "Ti95–F117 and Ti102–F109 formed"}, {"state": "saddle 2", "is": "a saddle", "energy_eV": -1.43, "lengths_Å": {"Ti97–F115": 1.98, "F117–H116": 1.12, "O108–H118": 0.97, "F115–H116": 1.2, "F117–H118": 2.88, "Ti97–O108": 1.94}, "angles_deg": {"H116–F115–Ti97": 113, "O108–Ti97–F115": 78, "F115–H116–F117": 175, "H118–F117–H116": 68, "F117–H118–O108": 56, "Ti97–O108–H118": 106}, "imaginary_wavenumber_per_cm": 238, "stiff_vibrations_per_cm": [1304, 3691], "bonded_neighbours_Å": {"Ti97": "O89 1.87, O80 1.93, O108 1.94, O88 2.00, F109 1.88, F115 1.98", "O108": "H118 0.97, Ti97 1.94, Ti95 2.03", "F115": "H116 1.20, Ti97 1.98", "H116": "F117 1.12, F115 1.20", "F117": "H116 1.12, Ti95 2.02", "H118": "O108 0.97"}, "bader_charges_e": {"Ti97": 2.42, "O108": -1.21, "F115": -0.72, "H116": 0.74, "F117": -0.73, "H118": 0.61}, "gap_eV": {"r²SCAN+rVV10": 3.03, "HSE06-D3(BJ)": 4.19}, "dipole_e_Å": 0.0, "other_bonds_since_the_reactants": "Ti95–F117 and Ti102–F109 formed"}, {"state": "the path's end", "is": "a minimum", "energy_eV": -1.47, "lengths_Å": {"Ti97–F115": 1.85, "F117–H116": 0.97, "O108–H118": 0.97, "F115–H116": 1.65, "F117–H118": 2.96, "Ti97–O108": 1.98}, "stiff_vibrations_per_cm": [3192, 3652], "bonded_neighbours_Å": {"Ti97": "F115 1.85, F109 1.87, O89 1.89, O108 1.98, O88 1.99, O80 2.01", "O108": "H118 0.97, Ti97 1.98, Ti95 1.99", "F115": "Ti97 1.85", "H116": "F117 0.97", "F117": "H116 0.97, Ti95 2.22", "H118": "O108 0.97"}, "bader_charges_e": {"Ti97": 2.44, "O108": -1.23, "F115": -0.68, "H116": 0.77, "F117": -0.76, "H118": 0.61}, "gap_eV": {"r²SCAN+rVV10": 3.04, "HSE06-D3(BJ)": 4.2}, "dipole_e_Å": 0.05, "other_bonds_since_the_reactants": "Ti95–F117 and Ti102–F109 formed"}, {"state": "the surface after the step", "is": "a minimum", "lengths_Å": {"Ti97–F115": 1.77, "O108–H118": 0.97, "Ti97–O108": 2.16}, "stiff_vibrations_per_cm": [3768], "bonded_neighbours_Å": {"Ti97": "F115 1.77, F109 1.88, O89 1.91, O88 1.93, O80 2.08, O108 2.16", "O108": "H118 0.97, Ti95 1.95, Ti97 2.16", "F115": "Ti97 1.77", "H118": "O108 0.97"}, "bader_charges_e": {"Ti97": 2.43, "O108": -1.23, "F115": -0.6, "H118": 0.61}, "gap_eV": {"r²SCAN+rVV10": 3.09, "HSE06-D3(BJ)": 4.24}, "band_edges_from_the_vacuum_eV": {"r²SCAN+rVV10": {"highest_filled": -8.68, "lowest_empty": -5.6}, "HSE06-D3(BJ)": {"highest_filled": -9.5, "lowest_empty": -5.26}}, "dipole_e_Å": 0.13, "other_bonds_since_the_reactants": "Ti102–F109 formed"}, {"state": "the leaving gas", "is": "a molecule of HF", "lengths_Å": {"F117–H116": 0.92}, "stiff_vibrations_per_cm": [4095], "bonded_neighbours_Å": {"H116": "F117 0.92", "F117": "H116 0.92"}, "bader_charges_e": {"H116": 0.72, "F117": -0.72}, "homo_lumo_gap_eV": {"r²SCAN+rVV10": 9.73, "HSE06-D3(BJ)": 10.74}}]}, "structures": {"about": "Positions in Å of the reacting groups and the atoms that hold them, with the vacuum along +z. The minima and saddles are r²SCAN+rVV10's. The slab is periodic in its plane, so two bonded atoms may be printed a cell apart.", "the path's start": "O80 11.31 9.44 12.62; O88 9.37 9.45 14.21; O89 13.24 9.48 14.22; Ti95 11.37 13.03 14.60; Ti97 11.30 9.53 14.47; O108 11.26 11.23 15.06; F109 11.31 7.79 15.07; F115 13.03 10.70 17.40; H116 13.75 10.15 17.08; F117 12.19 12.97 16.66; H118 12.50 12.08 16.88", "saddle 1": "O80 11.32 9.43 12.63; O88 9.38 9.41 14.22; O89 13.24 9.47 14.21; Ti95 11.35 13.05 14.57; Ti97 11.32 9.51 14.48; O108 11.21 11.25 14.97; F109 11.33 7.71 14.98; F115 12.60 10.08 16.99; H116 13.46 9.66 16.88; F117 12.16 12.80 16.69; H118 12.28 11.86 16.78", "saddle 2": "O80 11.32 9.29 12.63; O88 9.37 9.27 14.25; O89 13.17 9.61 14.23; Ti95 11.39 13.23 14.60; Ti97 11.34 9.43 14.55; O108 10.84 11.29 14.37; F109 11.36 7.57 14.81; F115 11.59 10.10 16.41; H116 11.62 11.29 16.46; F117 11.65 12.42 16.43; H118 9.88 11.32 14.43", "the path's end": "O80 11.31 9.35 12.63; O88 9.39 9.27 14.26; O89 13.17 9.62 14.23; Ti95 11.38 13.23 14.52; Ti97 11.34 9.40 14.64; O108 10.83 11.31 14.54; F109 11.37 7.53 14.72; F115 11.59 9.84 16.42; H116 11.75 11.48 16.58; F117 11.82 12.44 16.56; H118 9.87 11.33 14.64"}, "notes_on_the_results": {"doubts": ["The spacing of the opened rows is this cell's, and the slab leaves out the real clean face's reconstruction.", "The path's start lies 0.46 eV above the adsorbed complex. No path up to it was converged, so a higher saddle may lie there.", "By the path's start F109 has already moved by over 1 Å, with Ti102–F109 formed. No saddle was located for that, and one may lie higher."]}, "run_times": ["search for the step's paths with the learned potential PET-MAD and D3(BJ) (118 atoms): 8,477 s on 16 vCPUs (AMD EPYC).", "starts for a second search with the learned potential PET-MAD and D3(BJ) (118 atoms): 693 s on 8 vCPUs (AMD EPYC).", "searches for saddles and their ends with a learned potential, and not DFT (118 atoms): 265 s on one shared H100.", "single points on a second search's paths with the learned potential PET-MAD and D3(BJ) (118 atoms): 299 s on 4 vCPUs (Intel Xeon).", "r²SCAN+rVV10 relaxation, with the learned potential PET-MAD choosing the steps, 9 runs (114 to 118 atoms): 127 to 684 s each on 16 vCPUs (AMD EPYC, AMD EPYC 9755, Intel Xeon, Intel Xeon 6975P-C).", "r²SCAN+rVV10 single point, with a search for lower electronic states, 15 runs (114 to 118 atoms): 216 to 590 s each on 16 vCPUs (AMD EPYC, Intel Xeon).", "r²SCAN+rVV10 relaxation of a molecule in the DFT code, with the learned potential PET-MAD choosing the steps, 2 runs (2 atoms): 11 to 35 s each on 8 vCPUs (AMD EPYC, Intel Xeon).", "r²SCAN+rVV10 single point of a molecule in the DFT code, with a search for lower electronic states, 2 runs (2 atoms): 17 to 31 s each on 8 vCPUs (AMD EPYC, Intel Xeon).", "r²SCAN+rVV10 search for saddles and their ends in the DFT code, with the learned potential PET-MAD choosing the steps (118 atoms): 3,138 s on 16 vCPUs (Intel Xeon).", "search for the lowest product with the learned potential PET-MAD and D3(BJ), 2 runs (116 to 118 atoms): 345 to 382 s each on 16 vCPUs (Intel Xeon).", "first guesses at the step's saddles with the learned potential PET-MAD and D3(BJ) (116 atoms): 589 s on 16 vCPUs (AMD EPYC).", "relaxations with a learned potential, and not DFT (116 atoms): 49 s on one shared H100.", "checks of the proposed structures with the learned potential PET-MAD and D3(BJ) (116 atoms): 30 s on 8 vCPUs (AMD EPYC).", "rev-vdW-DF2 single point of a molecule in the DFT code, with a search for lower electronic states, 2 runs (2 atoms): 9 to 10 s each on 8 vCPUs (AMD EPYC).", "RPBE single point of a molecule in the DFT code, with a search for lower electronic states, 2 runs (2 atoms): 6 to 7 s each on 8 vCPUs (AMD EPYC, Intel Xeon).", "HSE06-D3(BJ) single point of a molecule in the DFT code, with a search for lower electronic states, 2 runs (2 atoms): 12 s each on 8 vCPUs (AMD EPYC, Intel Xeon).", "ωB97M-V single point of a molecule in the DFT code, with a search for lower electronic states, 2 runs (2 atoms): 30 to 34 s each on 8 vCPUs (AMD EPYC).", "rev-vdW-DF2 single point, with a search for lower electronic states (114 atoms): 136 s on 16 vCPUs (AMD EPYC).", "RPBE single point, with a search for lower electronic states (114 atoms): 120 s on 16 vCPUs (AMD EPYC).", "HSE06-D3(BJ) single point, with a search for lower electronic states (114 atoms): 1,104 s on 16 vCPUs (AMD EPYC).", "a run of the DFT code that needed more memory, 2 runs (114 to 116 atoms): 935 to 1,428 s each on 16 vCPUs (AMD EPYC, Intel Xeon 6975P-C).", "ωB97M-V single point, with a search for lower electronic states (114 atoms): 3,265 s on 32 vCPUs (Intel Xeon).", "rev-vdW-DF2 single points on 6 structures in the DFT code, with a search for lower electronic states (118 atoms): 1,097 s on 16 vCPUs (Intel Xeon).", "RPBE single points on 6 structures in the DFT code, with a search for lower electronic states (118 atoms): 1,150 s on 16 vCPUs (Intel Xeon).", "HSE06-D3(BJ) single points on 6 structures in the DFT code, with a search for lower electronic states (118 atoms): 13,403 s on 16 vCPUs (Intel Xeon).", "ωB97M-V single points on 6 structures in the DFT code, with a search for lower electronic states (118 atoms): 11,989 s on 32 vCPUs (AMD EPYC).", "r²SCAN+rVV10 force constants by finite differences in the DFT code, 7 runs (114 to 118 atoms): 975 to 2,252 s each on 16 vCPUs (AMD EPYC, Intel Xeon).", "r²SCAN+rVV10 force constants by finite differences in the DFT code, 2 runs (2 atoms): 25 to 38 s each on 8 vCPUs (AMD EPYC, Intel Xeon)."]}